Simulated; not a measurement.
{"property": "XPS core-level shifts at a defect", "host": "litharge-type SnO", "formula": "SnO", "space_group": "P4/nmm", "defect": "an interstitial H next to an interstitial H", "symbol": "H_i–H_i(0)", "charge": 0, "series": ["Core-level shifts of the host's atoms around an interstitial guest next to an interstitial H in litharge-type SnO"], "method": "Every value is calculated by DFT, and not measured, in the plane-wave PAW program VASP 6.6.1. The cell has 120 sites, on a lattice from r²SCAN in our DFT code, with one mean-value k-point, a cutoff of 410 eV and the PAW files H, O and Sn_d. The start is the lowest state of this charge in an earlier search of many sites, shapes and spins, in r²SCAN and HSE06. Its relaxation is in the meta-GGA r²SCAN, as a closed shell. That state's bonds, charges and core levels are used to choose at most three atoms, within 5.5 Å of the defect. On that structure, r²SCAN, the screened hybrid HSE06 and the GGA PBEsol give each one's binding energy as the difference of two total energies (ΔSCF), without and with a whole core hole. Its electron leaves the cell, the valence electrons relax, and the atoms and the other core electrons are held. The hole has no spin, and there is no spin–orbit coupling. Such an energy holds a constant of the PAW file, so only its shift is given, from a reference in the same supercell. Our own code aligns each cell with the perfect one by its far atoms' core levels, and takes out the potential of a charged defect's images, as Kumagai and Oba's point charges (Phys. Rev. B 89, 195205) in the crystal's calculated static permittivity. Bader charges are from critic2, with the smooth valence density summed in the whole density's basins, so they can differ from all-electron ones. The warm-ups start from neutral atoms' density, which in a charged cell draws a harmless warning from VASP's mixer (BRMIX).", "definitions": "A positive shift is to a higher binding energy. It's that between two peaks of one sample, with one Fermi level, in the limit of few defects. A defect that moves the Fermi level also moves all the peaks together, which isn't counted. A charged defect's own potential is counted, with no screening by free carriers or by a nearby defect of the other sign. The initial-state part is from the Kohn–Sham core level in the ground state, and the screening part is the rest, which is negative where the electrons screen the hole better than at the reference. The final state is the one that an SCF with a closed shell reached, and there are no satellites, widths or intensities. Few atoms lie beside a dilute defect, so a shift doesn't show that its peak could be seen. A small v is a vacancy.", "lab_check": "This method missed its lab check, whose mark was a mean miss of 25%. On 36 shifts of a host's atom with one or two known bonds changed, r²SCAN's mean miss was 0.63 eV, or 56% of the measured shifts' mean size (59% in HSE06 and 52% in PBEsol). Of the 34 that were measured at 0.3 eV or more, it gave 33 the right sign and 1 almost no shift, but it gave the smaller shift of Si–H in silicon the wrong sign. All are lines of O, C, Si, Ge or As, so no metal's line was checked, and none was measured at a lone defect in a bulk crystal. They are of the same bond at a surface, at an interface or in a film, where its strain, screening and charge differ. Our shift was too large in 13 of the 14 where our defect was charged (mostly O–H), and too small in 15 of the 22 where it was neutral. On 6 shifts between two forms of a guest, mostly in heavily doped or implanted samples, r²SCAN's mean miss was 2.55 eV (89%), with every sign right. Most of that miss is from two shifts in SiO₂ between forms of opposite charge, which it made about 2.5 times too large.", "known_error": "In our tests in r²SCAN, a cell about twice as large moved 35 shifts at 16 charged defects by a mean 0.02 eV (1.5% of their mean size) and at most 0.08, and 12 shifts at 6 neutral ones by a mean 0.04 eV (6%) and at most 0.15, at a deep defect in silicon. A cutoff of 600 eV with harder PAW files for the light elements moved 20 shifts by a mean 0.01 eV (0.7%). Like atoms' core levels in the perfect cells differ by up to 0.04 eV, and mostly by under 0.01, so a shift of under 0.1 eV means little. Searching 61 defects again, with three times the random moves, found a lower state at 7 of their 183 stable charges (4%).", "notes": ["H has no core level."], "lines": [{"line": "O 1s", "atom": "O6", "which": "of the O at and around the defect, the one with the largest initial-state shift, which is on or near a site of its own, 2.3 Å from the nearest part of the defect", "neighbours_in_r²SCAN": "4 Sn at 2.19 to 2.25 Å", "Bader_charge_in_r²SCAN_e": -1.31, "against": "the line of O in the perfect crystal", "shift_eV": {"r²SCAN": -0.09, "HSE06": -0.09, "PBEsol": -0.08}, "agreement_between_methods": "The three methods agree that it's within 0.1 eV of zero. They span 0.01 eV.", "parts_in_r²SCAN_eV": {"initial_state": -0.07, "screening": -0.02}, "alignment_and_images_included_in_r²SCAN_eV": 0.01, "reference_sites_in_r²SCAN": [{"neighbours": "4 Sn at 2.23 Å", "Bader_charge_e": -1.32}]}, {"line": "Sn 3d", "atom": "Sn5", "which": "of the Sn at and around the defect, the one with the largest initial-state shift, which is on or near a site of its own, 2.3 Å from the nearest part of the defect", "neighbours_in_r²SCAN": "4 O at 2.20 Å", "Bader_charge_in_r²SCAN_e": 1.38, "against": "the line of Sn in the perfect crystal", "shift_eV": {"r²SCAN": -0.13, "HSE06": -0.14, "PBEsol": -0.14}, "agreement_between_methods": "The three methods agree on the sign. They span 0.01 eV, or 7% of their mean size.", "parts_in_r²SCAN_eV": {"initial_state": -0.2, "screening": 0.07}, "alignment_and_images_included_in_r²SCAN_eV": 0.01, "reference_sites_in_r²SCAN": [{"neighbours": "4 O at 2.23 Å", "Bader_charge_e": 1.32}]}], "structure_in_r²SCAN": {"shape": "One H lies between the sites, with 1 H at 0.75 Å and 1 Sn at 2.28 Å. One H lies between the sites, with 1 H at 0.75 Å, 4 O at 2.28 to 2.29 Å and 5 Sn at 2.39 to 2.69 Å. Those two atoms are 0.75 Å apart.", "largest_force_eV_per_Å": 0.02, "triplet_above_the_closed_shell_at_this_structure_and_k_point_eV": 0.8, "nearest_and_most_shifted_atoms": {"columns": "atom, x, y and z (Å from the defect's middle), Bader charge (e), and initial-state shift (eV; O 1s and Sn 3d) from its own site in the perfect crystal, or for one of the defect's own atoms from its reference", "rows": ["H1 0.005 -0.001 -0.376 +0.00 –", "H2 -0.004 0.001 0.376 -0.14 –", "O3 -1.918 -0.005 1.610 -1.31 -0.07", "O4 0.010 1.919 1.614 -1.31 -0.07", "Sn5 0.015 -0.013 -2.659 +1.38 -0.20", "O6 0.008 -1.930 1.602 -1.31 -0.07", "O7 1.933 -0.012 1.600 -1.31 -0.07", "Sn8 0.009 -0.009 2.767 +1.31 +0.06", "Sn9 -1.884 1.889 0.403 +1.33 -0.03", "Sn10 -1.882 -1.898 0.394 +1.33 -0.03", "Sn11 1.898 1.885 0.396 +1.33 -0.03", "Sn12 1.899 -1.901 0.389 +1.33 -0.03", "O13 0.010 1.919 -3.720 -1.32 -0.03", "O14 -1.916 -0.006 -3.720 -1.32 -0.03", "O15 0.014 -1.937 -3.729 -1.32 -0.02", "O16 1.939 -0.013 -3.730 -1.32 -0.02", "Sn17 -3.838 -0.008 2.658 +1.32 -0.04", "Sn18 0.015 -3.849 2.654 +1.32 -0.04"]}, "primitive_cell_Å": ["3.8079 0.0000 0.0000", "0.0000 3.8079 0.0000", "0.0000 0.0000 4.9387"], "supercell_matrix": [[-1, -2, 2], [2, 1, 2], [-2, 3, 0]], "nearest_image_Å": 13}, "run_times": ["r²SCAN relaxation in VASP, with core levels and a triplet's single point (122 atoms): 1,250 s on 16 vCPUs (AMD EPYC).", "r²SCAN relaxation of the perfect cell in VASP, with core levels (120 atoms): 358 s on 16 vCPUs (Intel Xeon).", "r²SCAN single points without a core hole and with each, in VASP, from a semilocal warm-up, 3 runs (120 to 122 atoms): 776 to 1,772 s each on 16 vCPUs (AMD EPYC, Intel Xeon).", "HSE06 single point without a core hole, in VASP, from a semilocal warm-up, 2 runs (120 to 122 atoms): 1,122 to 2,001 s each on 16 vCPUs (AMD EPYC).", "HSE06 single point with a core hole, in VASP, from a semilocal warm-up, 4 runs (120 to 122 atoms): 974 to 2,009 s each on 16 vCPUs (AMD EPYC, Intel Xeon).", "PBEsol single points without a core hole and with each, in VASP, from a semilocal warm-up, 3 runs (120 to 122 atoms): 269 to 583 s each on 16 vCPUs (AMD EPYC, Intel Xeon).", "PBEsol single point without a core hole, in VASP, from a semilocal warm-up (120 atoms): 191 s on 16 vCPUs (AMD EPYC).", "r²SCAN single point in VASP, and its Bader charges in critic2, 2 runs (120 to 122 atoms): 309 to 330 s each on 16 vCPUs (AMD EPYC)."]}